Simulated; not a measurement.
{"formula": "C10H15Br2N3Zn", "space_group": "P-1", "property": "refractive index and optical absorption", "method": {"name": "r²SCAN+rVV10 by independent particles, moved to HSE06's gap, without excitons, local fields, phonons or spin–orbit coupling", "program": "dft", "known_error": "In our tests on three crystals of molecules or rare-gas atoms the refractive index was 6 to 9% too high, partly because their relaxed cells are denser than the measured ones."}, "notes": ["Local fields, which are strong in a molecule or a molecular ion, would lower the index most along its bonds, and can halve the birefringence.", "The onsets rest on HSE06's gap, which is too narrow in such crystals, and leave out excitons, which lower a real edge and so take back much of that error, or reverse it. In our two tests, that gap lay 0.3 and 0.4 eV above the measured edge of absorption.", "Coordinates of k are in the reciprocal axes of the conventional cell.", "The remaining notes are on the crystal's structure and ground state.", "In a crystal of molecules, the gap in r²SCAN+rVV10 was typically 35 to 45% narrower than by G₀W₀ in our tests."], "structure": {"cell": {"a": 8.347, "b": 8.317, "c": 11.05, "alpha": 112.17, "beta": 95.7, "gamma": 107.7}, "sites": [["N", "2i", 0.1229, 0.1625, 0.3718], ["N", "2i", 0.2025, 0.0046, 0.7868], ["N", "2i", 0.2172, 0.313, 0.9843], ["H", "2i", 0.0689, 0.303, 0.2604], ["H", "2i", 0.0782, 0.4177, 0.4342], ["H", "2i", 0.0901, 0.1447, 0.454], ["H", "2i", 0.0998, 0.495, 0.077], ["H", "2i", 0.1904, 0.8316, 0.5897], ["H", "2i", 0.23, 0.7421, 0.7085], ["H", "2i", 0.3519, 0.3957, 0.4882], ["H", "2i", 0.3497, 0.2696, 0.3178], ["H", "2i", 0.3479, 0.6973, 0.275], ["H", "2i", 0.3557, 0.1139, 0.529], ["H", "2i", 0.374, 0.0079, 0.3616], ["H", "2i", 0.385, 0.6693, 0.9027], ["H", "2i", 0.3843, 0.3844, 0.7149], ["H", "2i", 0.4444, 0.0364, 0.8843], ["H", "2i", 0.4588, 0.782, 0.5193], ["Zn", "2i", 0.01, 0.1154, 0.8012], ["C", "2i", 0.0357, 0.2807, 0.3476], ["C", "2i", 0.1594, 0.8196, 0.6809], ["C", "2i", 0.2164, 0.4639, 0.0844], ["C", "2i", 0.3125, 0.2545, 0.4062], ["C", "2i", 0.3403, 0.0895, 0.8807], ["C", "2i", 0.357, 0.2658, 0.991], ["C", "2i", 0.3564, 0.5766, 0.196], ["C", "2i", 0.401, 0.1417, 0.4467], ["C", "2i", 0.5021, 0.5301, 0.2018], ["C", "2i", 0.5031, 0.3712, 0.0974], ["Br", "2i", 0.0248, 0.3121, 0.683], ["Br", "2i", 0.2104, 0.8929, 0.0731]], "relaxed_in": "r²SCAN+rVV10", "starting_structure": "a measured one from the Crystallography Open Database"}, "values": {"refractive_index_at_long_wavelengths": 1.74, "electronic_permittivity": 3.04, "refractive_index_at_589_nm": 1.79, "refractive_index_at_589_nm_by_polarisation": {"at 36° from c": 1.66, "at 17° from a": 1.8, "at 55° from c": 1.89}, "birefringence_at_long_wavelengths": 0.201, "birefringence_at_589_nm": 0.232, "abbe_number": 22, "onset_of_direct_absorption_at_1_per_μm_eV": 3.67, "onset_above_band_gap_eV": 0.09, "onset_of_direct_absorption_at_10_per_μm_eV": 3.95, "direct_absorption_at_589_nm_per_μm": 0, "efficiency_of_an_ideal_solar_cell_0.5_μm_thick_by_direct_absorption_percent": 0.6}, "ground_state": {"method": "r²SCAN+rVV10", "program": "dft", "energy_above_hull_meV_per_atom": 160, "magnetic_order": "none"}, "notes_on_the_results": {"notes": ["Every transition is moved up by 1.06 eV, which makes the least direct gap 3.62 eV, as in HSE06. The band gap in HSE06 is 3.58 eV, and without phonons nothing is absorbed between the two.", "The transition across r²SCAN+rVV10's least direct gap, at a point near k = (−0.06, 0.42, 0.13), is weak: its Kane energy 2|p|²/m is 0.06 eV, as a mean over polarisations. The first transition at that point whose mean Kane energy is 1 eV or more lies 1.33 eV higher.", "Some polarisation reaches 1 per μm at 3.62 eV, and at 3.81 eV all of them do, a spread of 0.19 eV. The first polarisation lies at 19° from c and the last at 52° from a, 78° apart.", "Up to 11 eV, the mean ε₂, smoothed by 0.1 eV, has 5 peaks, of which the lowest in energy and the most prominent are 1.0 at 4.2 eV, 2.8 at 5.0 eV, 1.3 at 6.2 eV and 2.3 at 7.1 eV.", "The remaining notes are on the crystal's structure and ground state.", "Its volume ends 7% smaller than in the measured structure from which it began. The calculation leaves out thermal and zero-point expansion."]}, "run_times": {"this_property": ["HSE06 single point with band energies (62 atoms, 18 k-points, bands at 8 k-points): 80 s on 32 vCPUs (Intel Xeon).", "r²SCAN+rVV10 single point with independent-particle optics (62 atoms, 36 k-points, 251 bands, k·p interpolation between the k-points): 97 s on 16 vCPUs (Intel Xeon).", "r²SCAN+rVV10 single point with independent-particle optics (62 atoms, 36 k-points, 1 k-point for the optics, 88 empty bands): 21 s on 16 vCPUs (AMD EPYC).", "Together these used 74 vCPU-minutes."]}}